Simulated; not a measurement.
{"formula": "NdB4", "space_group": "P4/mbm", "property": "surface energy and work function", "of": {"face": "(2 2 1)", "terminations": ["2 B, with Nd at 0.50 Å beneath it as cut", "Nd, with 4 B at 0.11 Å beneath it as cut"]}, "method": {"name": "r²SCAN on a slab", "program": "our DFT code", "known_error": "In our r²SCAN tests, work functions were 0.2 eV too low on average and up to 0.7 (37 faces of 16 crystals), and five elements' mean surface energies within 21% of measurement; compounds' are untested."}, "notes": ["The surface stress is rough: in our test on one face of a metal, it went from 0.8 to 1.9 N/m with the mesh and the thickness.", "The slab's two sides differ, so its energy and stress are their means, and any pair of numbers is in the order of the terminations.", "The slab is bare and stoichiometric. A learned potential (PET-OMat) chose its cut and starting positions, from which r²SCAN relaxed it, with its middle held. A reconstruction may have been missed, and no other thickness was tried.", "The remaining notes are on the crystal's structure and ground state.", "Nd is calculated as trivalent, with its 4f electrons held in the core, so their moment and levels are left out. Its PAW file is pslibrary's, regenerated with an added f projector that was set by agreement with VASP."], "values": {"mean_surface_energy_J_per_m2": 1.97, "work_function_eV": [3.9, 3.51], "mean_tensile_surface_stress_averaged_over_directions_N_per_m": 0.8, "outer_atoms_move_out_from_slab_middle_A": [{"B": -0.27}, {"Nd": -0.07}]}, "structure": {"cell": {"a": 7.239, "c": 4.12}, "sites": [["Nd", "4g", 0.1824, 0.6824, 0], ["B", "4e", 0, 0, 0.2051], ["B", "4h", 0.4117, 0.9117, 0.5], ["B", "8j", 0.0388, 0.1737, 0.5]], "relaxed_in": "r²SCAN", "starting_structure": "a measured one from the Crystallography Open Database", "slab": {"atoms": 100, "thickness_A": 10.9, "surface_cell": {"a": 10.24, "b": 10.97, "gamma": 62.2}}}, "ground_state": {"method": "r²SCAN", "program": "our DFT code", "energy_above_hull_meV_per_atom": 0, "magnetic_order_without_4f_moments": "none"}, "notes_on_the_results": {"notes": ["The cut breaks 40.3 Nd–B (2.78 to 3.12 Å), 15.1 B–B (1.76 to 1.82 Å) and 10.1 Nd–Nd (3.74 to 3.75 Å) bonds per nm², for the two new faces together."]}, "run_times": {"this_property": ["The learned potential PET-OMat, first guess at the structure, which DFT may not use (20 atoms): 10 s on 4 vCPUs (AMD EPYC).", "The learned potential PET-OMat, screening and relaxations of candidate slabs, 4 runs: from 93 s (at most 112 atoms, 1 face) to 4.0 min (at most 112 atoms, 11 faces) on 16 vCPUs (AMD EPYC), summing to 8.8 min.", "Our DFT code, r²SCAN relaxation in a fixed cell, 3 runs (cell with vacuum): from 43 s (40 atoms, 45 k-points, 8 steps) to 1.8 min (100 atoms, 16 k-points, 6 steps) on 16 vCPUs (AMD EPYC), summing to 3.4 min.", "Our DFT code, r²SCAN single point, 6 runs: from 18 s (20 atoms, 1,008 k-points) to 2.0 min (100 atoms, 36 k-points, cell with vacuum) on 16 vCPUs (AMD EPYC), summing to 4.9 min.", "Together these used 4.6 vCPU-hours.", "These runs were for 3 cuts of its faces together."]}}